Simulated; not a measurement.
{"formula": "TiNb2B2", "space_group": "P4/mbm", "property": "Bader charges", "method": {"name": "r²SCAN, with Bader's analysis of the density", "program": "our DFT code", "known_error": "In our tests on over 100 crystals, our DFT code's and VASP's mean charges of an element differed by 0.01 e in the median, and by about 0.3 e at most, in perchlorates, where our DFT code's match a calculation with all the electrons."}, "notes": ["A Bader charge is not an oxidation state: in a salt it's usually smaller, and in an alloy it also counts how the atoms share the space.", "Our own script averages the atoms' charges, and gives any maximum of the density on a bond between two like atoms of a non-metal or metalloid to those atoms.", "Electrons between the atoms, as in an electride, count as an atom's unless the density has a maximum there."], "values": {"mean_charges_e": {"Ti": 1.11, "Nb": 0.84, "B": -1.39}, "mean_basin_volumes_Å3": {"Ti": 10.1, "Nb": 14.2, "B": 11.4}}, "structure": {"cell": {"a": 6.122, "c": 3.277}, "sites": [["Ti", "2a", 0, 0, 0], ["Nb", "4h", 0.179, 0.679, 0.5], ["B", "4g", 0.3944, 0.8944, 0]], "relaxed_in": "r²SCAN", "starting_structure": "a calculated one from the Open Quantum Materials Database"}, "ground_state": {"method": "r²SCAN", "program": "our DFT code", "energy_above_hull_meV_per_atom": 0, "magnetic_order": "none"}, "run_times": {"this_property": ["Our DFT code, r²SCAN single point with Bader charges (10 atoms, 704 k-points): 25 s on 4 vCPUs (AMD EPYC)."]}}